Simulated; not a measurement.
{"formula": "BaBiO3", "space_group": "P2_1/c", "property": "Seebeck coefficient against doping and temperature", "of": {"carriers": "holes"}, "method": {"name": "Boltzmann equation at a constant relaxation time, on r²SCAN's bands with spin–orbit coupling", "program": "The DFT code and BoltzTraP2 26.3.1", "known_error": "In our tests on 18 doped crystals with gaps under 1 eV in r²SCAN, it missed 76 measured coefficients by 24 μV/K in the median, and nine in ten by under 100. Our checks add no k-points between the lines that a note describes, so a value can occasionally be off by several times what they show, above all where many bands cross near an edge, as in a supercell."}, "notes": ["The undoped values hang on the gap, and the coefficient above all on the assumption that electrons and holes have the same relaxation time.", "Each mass is that of one parabolic band with as many holes and the same conductivity or Seebeck coefficient. Those are of the holes alone, and count the undoped crystal's own among them.", "The values without an axis are for grains of all orientations side by side. In so low a symmetry the axes are the conductivity's principal ones, which are found anew at each doping and temperature.", "While one sign of carrier conducts, the coefficient depends on how the relaxation time changes with energy, and not on its length. The second set of values has scattering in proportion to the density of states, which in doped crystals missed measurements by more, nearly always falling short, and sometimes had the wrong sign.", "The highest power factor is sought among the dopings of 10¹⁷ to 10²¹ per cm³ that give the coefficient the carriers' own sign, and leave the Fermi level within 0.5 eV of the gap.", "Doping only moves the Fermi level in the static crystal's bands, which is crude at 10²¹ per cm³. Phonon drag and polarons are left out, and whether the crystal can be so doped or so heated isn't calculated."], "caution": "Some of these results are doubtful; see the notes after them.", "values": {"net_doping_per_cm3": [1e+18, 1e+19, 1e+20, 1e+21], "seebeck_coefficient_microvolt_per_K": {"300 K": [440, 439, 245, 68], "600 K": [-43, 122, 292, 110], "900 K": [-51, -17, 214, 135]}, "seebeck_coefficient_with_scattering_by_density_of_states_microvolt_per_K": {"300 K": [-327, 351, 228, 68], "600 K": [-206, -209, 154, 116], "900 K": [-152, -153, -68, 135]}, "seebeck_coefficient_by_axis_microvolt_per_K": {"best conducting": {"300 K": [432, 432, 236, 57], "600 K": [-54, 106, 285, 100], "900 K": [-59, -26, 199, 127]}, "second": {"300 K": [512, 432, 237, 57], "600 K": [44, 205, 280, 100], "900 K": [-1, 37, 235, 125]}, "third": {"300 K": [220, 509, 318, 105], "600 K": [-132, 20, 338, 142], "900 K": [-97, -66, 206, 160]}}, "conductivity_over_relaxation_time_1e18_per_ohm_m_s": {"300 K": [0.055, 0.43, 4.3, 42], "600 K": [1.1, 1.1, 4.3, 41], "900 K": [4.0, 3.9, 5.3, 40]}, "conductivity_over_relaxation_time_by_axis_1e18_per_ohm_m_s": {"best conducting": {"300 K": [0.073, 0.59, 5.8, 50], "600 K": [1.4, 1.3, 5.4, 47], "900 K": [4.9, 4.7, 6.2, 45]}, "second": {"300 K": [0.071, 0.57, 5.6, 48], "600 K": [1.0, 1.1, 5.2, 45], "900 K": [3.8, 3.8, 6.1, 43]}, "third": {"300 K": [0.021, 0.12, 1.3, 27], "600 K": [0.84, 0.71, 2.2, 29], "900 K": [3.4, 3.2, 3.7, 31]}}, "undoped_seebeck_coefficient_microvolt_per_K": {"300 K": -111, "600 K": -61, "900 K": -55}, "undoped_seebeck_coefficient_with_scattering_by_density_of_states_microvolt_per_K": {"300 K": -370, "600 K": -204, "900 K": -151}, "undoped_seebeck_coefficient_by_axis_microvolt_per_K": {"best conducting": {"300 K": -122, "600 K": -70, "900 K": -62}, "second": {"300 K": 54, "600 K": 24, "900 K": -6}, "third": {"300 K": -309, "600 K": -145, "900 K": -100}}, "undoped_conductivity_over_relaxation_time_1e18_per_ohm_m_s": {"300 K": 0.044, "600 K": 1.1, "900 K": 4.0}, "undoped_conductivity_over_relaxation_time_by_axis_1e18_per_ohm_m_s": {"best conducting": {"300 K": 0.06, "600 K": 1.4, "900 K": 4.9}, "second": {"300 K": 0.041, "600 K": 1.0, "900 K": 3.8}, "third": {"300 K": 0.031, "600 K": 0.87, "900 K": 3.4}}, "undoped_carriers_of_each_sign_per_cm3": {"300 K": 3e+17, "600 K": 8e+18, "900 K": 3.1e+19}, "fermi_level_below_the_valence_band_top_eV": {"300 K": [-0.13, -0.07, 0.0, 0.12], "600 K": [-0.19, -0.17, -0.06, 0.11], "900 K": [-0.23, -0.22, -0.13, 0.1]}, "conductivity_mass_in_electron_masses": {"300 K": [0.66, 0.66, 0.66, 0.68], "600 K": [0.67, 0.67, 0.67, 0.69], "900 K": [0.69, 0.69, 0.69, 0.71]}, "seebeck_mass_in_electron_masses": {"300 K": [3.1, 3.1, 3.0, 2.3], "600 K": [2.5, 2.5, 2.5, 2.0], "900 K": [2.1, 2.1, 2.1, 1.8]}, "highest_power_factor_over_relaxation_time_1e10_W_per_m_K2_s": {"300 K": 30, "600 K": 58, "900 K": 76}, "doping_at_that_power_factor_per_cm3": {"300 K": 3e+20, "600 K": 5e+20, "900 K": 7e+20}, "seebeck_coefficient_at_that_power_factor_microvolt_per_K": {"300 K": 161, "600 K": 170, "900 K": 166}, "gap_of_these_bands_eV": 0.23}, "structure": {"cell": {"a": 6.2, "b": 6.154, "c": 10.645, "beta": 125.31}, "sites": [["Ba", "4e", 0.243, 0.0103, 0.7491], ["Bi", "2a", 0, 0, 0], ["Bi", "2d", 0.5, 0, 0.5], ["O", "4e", 0.1871, 0.2455, 0.461], ["O", "4e", 0.2127, 0.7295, 0.4616], ["O", "4e", 0.3103, 0.0071, 0.2395]], "relaxed_in": "r²SCAN", "starting_structure": "a measured one from the Crystallography Open Database"}, "ground_state": {"method": "r²SCAN", "program": "dft", "energy_above_hull_meV_per_atom": 0, "magnetic_order": "none"}, "notes_on_the_results": {"notes": ["The undoped crystal's own electrons and holes change the coefficient by 10 μV/K or more up to 10¹⁸ per cm³ at 300 K, up to 10²⁰ at 600 K and up to 10²⁰ at 900 K, and the second set's often at heavier doping and lower temperature too. Those values, of which some even have their sign reversed, hang on the gap, and on giving electrons and holes the same relaxation time. r²SCAN usually makes a gap too narrow. HSE06 gives these bands a gap of 0.60 eV.", "The bands have a gap of 0.23 eV, against a gap of 0.31 eV without spin–orbit coupling.", "Within 0.3 eV of their top, the valence bands have maxima at the zone-boundary point k = (0.5, 0.5, 0) (one valley, shared by 2 bands). Here k is in the reciprocal axes of the conventional cell. Valleys with a barrier of under 15 meV between them count as one. Where two bands cross, the interpolation can make the crossing look like a valley.", "The sums count the calculated bands' states within 1.2 eV of the band edges, with BoltzTraP2's limit on the Fermi function's argument (fd._FD_XMAX) set to 60. For the second set, our script finds the mean squared velocity at each energy in bins of 0.005 meV, on up to eight randomly shifted k-meshes.", "BoltzTraP2 interpolated the bands from 1,677 k-points that symmetry leaves distinct, and misses further points near the edges by about 1 meV. The crystal's lattice planes lie up to 8.7 Å apart, so each k-point near a band edge was put on a line of 12 across the zone, at right angles to those planes. As a check, the sums were repeated with lines of half as many, and with a Fourier series that is smoother from one line to the next, and on a coarser mesh of the interpolated bands, each time with other random shifts. That changes the given tables of Seebeck coefficients and conductivities by 4% or less, with a coefficient's size taken as at least 86 μV/K and at most 500.", "The remaining notes are on the crystal's structure and ground state.", "In r²SCAN, a gap as narrow as this crystal's is often half the real one, or less."]}, "run_times": {"this_property": ["r²SCAN+SOC single point with band energies, 11 runs (20 atoms, 60 k-points): from 31 s (bands at 40 k-points) to 5.5 min (bands at 212 k-points) on 16 vCPUs, summing to 26 min.", "BoltzTraP2, band interpolation and Boltzmann transport, 4 runs (20 atoms, 4 bands): from 26 s to 62 s (both of those: 1,677 irreducible k-points) on 4 vCPUs (AMD EPYC), summing to 3.2 min.", "BoltzTraP2, band interpolation and search for valleys (20 atoms, 4 bands, 620 irreducible k-points): 14 s on 4 vCPUs (AMD EPYC).", "Together these used 7.2 vCPU-hours."]}}